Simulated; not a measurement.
{"formula": "NdScO3", "space_group": "Pnma", "property": "an insulator's quasiparticle gap, as photoemission measures it", "method": {"name": "G₀W₀, starting from the crystal as relaxed in r²SCAN", "program": "dft", "settings": {"start": "HSE06"}, "as_run": ["G₀W₀ from HSE06, by the DFT code, on the structure that r²SCAN relaxed in the DFT code, with the screening's full dependence on frequency and without spin–orbit coupling or phonons."], "by_quantity": ["band gap, least direct gap: G₀W₀ from HSE06"], "in_general": "One step of many-body perturbation theory corrects a starting functional's band edges for screened exchange and correlation. Excitons, phonons and spin–orbit coupling, which usually lower absorption edges, are left out. Started from r²SCAN it averaged 0.1 eV above 24 simple solids' measured gaps, and started from HSE06 0.3, scattering by 0.2. From r²SCAN, shallow filled d levels left gaps too narrow, by 1.4 eV in CuCl and 0.5 in ZnO, probably partly because our basis is incomplete. The DFT code calculates the quasiparticle levels. Our own scripts extrapolate them in plane waves and k-points, interpolate the corrections onto the crystal's denser bands, and for heavy atoms may estimate spin–orbit coupling from its effect in r²SCAN.", "caveats": ["Our PAW files hold the 4f electrons of Nd in the core, as those of a trivalent ion, so its 4f moments and levels are left out unless a method treats that shell by name."]}, "notes": ["G₀W₀ from HSE06, by the DFT code, on the structure that r²SCAN relaxed in the DFT code, with the screening's full dependence on frequency and without spin–orbit coupling or phonons.", "The 4f electrons of Nd are held in the core, so this is the gap between the other bands, and any 4f level inside it is missed. There is no harder PAW file with that core, so every run has the usual one for Nd."], "caution": "Some of these results are doubtful; see the notes after them.", "values": {"band_gap_by_G₀W₀_from_HSE06_in_eV": 7.36, "least_direct_gap_by_G₀W₀_from_HSE06_in_eV": 7.38, "excess_of_the_least_direct_gap_over_the_band_gap_by_G₀W₀_from_HSE06_in_eV": 0.02}, "structure": {"cell": {"a": 5.8, "b": 8.02, "c": 5.579}, "sites": [["Nd", "4c", 0.0562, 0.25, 0.4844], ["Sc", "4a", 0, 0, 0], ["O", "4c", 0.4602, 0.25, 0.6081], ["O", "8d", 0.2002, 0.5572, 0.6991]], "relaxed_in": "r²SCAN", "starting_structure": "a measured one from the Crystallography Open Database"}, "notes_on_the_results": {"notes": ["Band gap by G₀W₀: 7.36 eV, indirect, from Γ to a point near k = (0, 0, 0.2). At their nearest, the two edges' k-points lie 0.23 Å⁻¹ apart. The least direct gap is 7.38 eV, at Γ. Other k-points, in another valley or along a flat band, lie so near an edge in energy that whether the gap is direct is too close to tell. Taken at face value, the conduction band is 0.07 eV higher at the zone-boundary point k = (0, 0.5, 0.5) than at a point near k = (0, 0, 0.2). Here k is in the reciprocal axes of the conventional cell.", "In HSE06, G₀W₀'s two edge states lie 6.16 eV apart. With bare exact exchange in place of HSE06's exchange and correlation they would lie 16.0 eV apart, so screening takes back 8.6 eV. The quasiparticles' weights Z are 0.79 at the top and 0.83 at the bottom.", "Convergence: 32 k-points, with the screening and the empty bands cut off at 100 eV, give an unconverged 6.99 eV. Extrapolating the mesh, from 8 and 32 points, changes that by 0.00 eV. Extrapolating the basis, by runs with harder PAW files and cutoffs of up to 260 eV on a coarser mesh, from r²SCAN, and by a remainder that is fitted to higher cutoffs in small cells, changes it by +0.37 eV. An edge lies between the mesh's points, where the correction is interpolated. The numerical error is about ±0.08 eV, mostly from the basis."], "on_the_method": {"caveats": ["An edge lies between the mesh's points, where the correction is interpolated. The numerical error is about ±0.08 eV, mostly from the basis."], "uncertainty_of_the_calculation": {"band gap": "0.08 eV"}}}, "run_times": {"this_calculation": ["G₀W₀@HSE06 quasiparticle energies with their ground state (20 atoms, 8 k-points, 669 bands, 100 eV screening cutoff): 2.3 h on 4 vCPUs (Intel Xeon).", "G₀W₀@HSE06 quasiparticle energies with their ground state (20 atoms, 32 k-points, 669 bands, 100 eV screening cutoff): 22 min on 16 vCPUs (AMD EPYC).", "G₀W₀@r²SCAN quasiparticle energies with their ground state, 3 runs (20 atoms, 2 k-points): from 1.7 min (669 bands, 100 eV screening cutoff) to 8.1 min (1,329 bands, 165 eV screening cutoff) on 4 vCPUs (Intel Xeon), summing to 13 min.", "G₀W₀@r²SCAN quasiparticle energies with their ground state (20 atoms, 2 k-points, 2,550 bands, 260 eV screening cutoff): 6.1 min on 16 vCPUs (AMD EPYC).", "r²SCAN single point with band energies (20 atoms, 36 k-points, bands at 6 k-points): 13 s on 4 vCPUs (Intel Xeon).", "Together these used 17 vCPU-hours."]}}